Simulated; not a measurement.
{"formula": "BaLaPd2In4", "space_group": "Amm2", "property": "Bader charges", "method": {"name": "r²SCAN, with Bader's analysis of the density", "program": "our DFT code", "known_error": "In our tests on over 100 crystals, our DFT code's and VASP's mean charges of an element differed by 0.01 e in the median, and by about 0.3 e at most, in perchlorates, where our DFT code's match a calculation with all the electrons."}, "notes": ["Sites are numbered by element in the order of the structure's list, and are given only where an element's atoms differ by 0.05 e or more.", "A Bader charge is not an oxidation state: in a salt it's usually smaller, and in an alloy it also counts how the atoms share the space.", "Our own script averages the atoms' charges, and gives any maximum of the density on a bond between two like atoms of a non-metal or metalloid to those atoms.", "Electrons between the atoms, as in an electride, count as an atom's unless the density has a maximum there."], "structure": {"cell": {"a": 7.923, "b": 4.61, "c": 11.063}, "sites": [["Ba", "2a", 0, 0, 0], ["La", "2b", 0.5, 0, 0.124], ["Pd", "2a", 0, 0, 0.2767], ["Pd", "2b", 0.5, 0, 0.8474], ["In", "4c", 0.2026, 0, 0.7146], ["In", "4c", 0.309, 0, 0.4084]], "relaxed_in": "r²SCAN", "starting_structure": "a calculated one from the Open Quantum Materials Database"}, "values": {"mean_charges_e": {"Ba": 1.16, "La": 1.45, "Pd": -1.05, "In": -0.13}, "charges_of_unlike_sites_e": {"Pd1": -0.96, "Pd2": -1.13}, "mean_basin_volumes_Å3": {"Ba": 26.2, "La": 24.9, "Pd": 23.8, "In": 25.9}}, "ground_state": {"method": "r²SCAN", "program": "our DFT code", "energy_above_hull_meV_per_atom": 46, "magnetic_order": "none"}, "run_times": {"this_property": ["Our DFT code, r²SCAN single point with Bader charges (8 atoms, 480 k-points): 31 s on 4 vCPUs (AMD EPYC)."]}}